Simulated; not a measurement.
{"material": "amorphous Ta₂O₅", "defect": "Hf in place of Ta", "method": "These results are calculated by density functional theory, in the hybrid HSE06 unless a key names another functional. The film is modelled by 6 periodic cells, with no surface, which were chosen from 8 for a low energy and a wide gap. First the learned potential PET-MAD-S 1.6 quenched them from the melt at about 70 K/ps, with springs to keep hot anions from pairing. r²SCAN then aged each by keeping whichever of over 100 local disturbances lowered it, and r²SCAN+rVV10 relaxed it to zero stress. Plain r²SCAN then relaxed its atoms once more. Each site is a random Ta atom of a cell. The film only relaxes about the defect, and isn't melted or annealed with it, so an impurity that was there during growth may be bonded otherwise. Our plane-wave PAW DFT code relaxed each charge at fixed volume and spin, first in r²SCAN (500 eV) from distorted starts and from the neighbouring charges' structures, and then in HSE06 (450 eV) from the best of those, at Γ. Spin–orbit coupling and zero-point motion are left out. Charged cells have Kumagai and Oba's correction, and vertical levels that of Gake et al., both in our own code, with the film's dielectric constants from perturbation theory in r²SCAN, at Γ in one to three of its cells.", "known_error": "In our tests, mostly on vacancies, H and main-group guests in oxides and nitrides, a site's thermodynamic level in HSE06 moved by 0.05 eV in VASP at the same structures (root mean square), by 0.2 in a cell four times as large, and by 0.2 with 60% more starts, which moved a mean of six sites by 0.1. Most hardly moved, and a few by 1 eV or more. Those starts moved HSE06's vertical levels by 0.4 eV, and formation energies in both HSE06 and r²SCAN by 0.2, apart from two sites in Si₃N₄. Where we compared them, HSE06's gaps of such cells lay from about 1.5 eV under measured ones (SiO₂ and AlN) to about 1 over (Nb₂O₅), so whether a level near an edge is in a real film's gap isn't settled.", "check_against_measurements": "In HSE06, eleven vertical levels in amorphous oxides were 0.9 eV from measured absorption, photoemission and detrapping energies (root mean square), which misses our bar of 0.6, though an absorption also has the attraction that these leave out. The error in a change was 1.2 eV, against 2.1 for predicting none. HSE06's thermodynamic levels in two silicate glasses failed against redox potentials in melts: under 80% of pairs were in order, and changes were worse than predicting none. A melt compensates each charge and these cells don't, and the errors follow the defect's charge, by about 1 eV for each unit.", "definitions": "A level is the Fermi level at which two relaxed charges are equal in energy, whatever barrier lies between them. A vertical level keeps the atoms of its first charge, and has no attraction between electron and hole. Each method's edges are its own highest filled and lowest empty levels of the same cell with nothing added. They can be tail states, and they and the film's own traps can lie on the miscoordinated atoms that a fast quench leaves. U is the level at which a charge gains an electron less that at which it loses one. It is given only at sites where every carrier is on or beside the defect, and the spin on the Hf changes in both steps with no bond between anions made or broken, so its mean needn't be the difference of the mean levels. A carrier counts as spread if under about half of it lies in a sphere of 15 atoms' volume. So small a cell can't hold a shallow, hydrogen-like state. A state with no unpaired electron is spin-restricted. Each method has its own state of each charge, which is the lowest that it found, except that one with a spread carrier has to be 0.7 eV lower to count, and one with a carrier trapped elsewhere 0.5 eV. Charges that weren't tried can be lower, as the film itself can trap further carriers. A bond is any contact within 0.45 Å of the covalent radii's sum that no third atom bridges at over 80°. Formation energies have the Fermi level at the method's own valence edge, and exchange atoms with hcp Hf and bcc Ta. They leave out what the glass itself gained, where undoing the defect shows a gain. If the Hf held all the change, its formal valence would be the charge plus 5. An atom's spin or share is that in its Voronoi cell.", "charges_tried": ["0", "−1", "−2"], "site": "4 of 6", "place_angstrom": [6.54, 9.98, 7.49], "bonds_of_the_Ta_that_was_there_in_r2scan": "O at 1.90, O at 1.99, O at 2.02, O at 2.06, O at 2.07, O at 2.10, O at 2.22 Å", "the_host_cells_atoms_by_number_of_bonds_in_r2scan": {"O": {"2": 60, "3": 15}, "Ta": {"4": 1, "5": 14, "6": 14, "7": 1}}, "structure_before_relaxing_made_from_the_r2scan_host": {"lattice_angstrom": [[11.385, -0.149, 0.019], [-0.15, 11.592, -0.033], [0.018, -0.032, 11.585]], "positions_angstrom": {"O1": [10.08, 2.67, 7.03], "O2": [6.6, 0.81, 3.03], "O3": [1.36, 6.99, 7.25], "O4": [3.78, 0.42, 7.86], "O5": [0.48, 7.33, 9.8], "O6": [8.26, 4.22, 11.68], "O7": [0.49, 2.14, 9.58], "O8": [6.89, 9.37, 9.47], "O9": [7.6, 3.61, 7.08], "O10": [2.51, 10.36, 0.51], "O11": [4.69, 9.65, 7.81], "O12": [7.02, 8.35, 1.96], "O13": [11.04, 9.82, 5.12], "O14": [7.84, -1.3, 3.63], "O15": [6.18, 9.3, 5.57], "O16": [6.3, 3.47, 1.63], "O17": [4.39, 12.11, 4.33], "O18": [3.3, 6.65, 11.03], "O19": [7.62, 5.57, 5.23], "O20": [2.9, 8.93, 9.8], "O21": [3.16, 3.26, 3.51], "O22": [10.96, 4.2, 2.57], "O23": [5.86, 11.61, 6.14], "O24": [5.0, 9.76, 3.15], "O25": [5.49, 5.91, 6.39], "O26": [0.71, 3.21, 4.6], "O27": [2.99, 5.38, 8.45], "O28": [10.39, 6.23, 0.28], "O29": [1.05, 8.03, 0.74], "O30": [7.23, 1.32, 10.94], "O31": [9.91, 0.61, 10.91], "O32": [1.83, 5.92, 3.08], "O33": [3.13, 7.97, 2.15], "O34": [2.7, 1.44, 5.53], "O35": [10.83, 11.57, 8.2], "O36": [8.93, 3.02, 9.53], "O37": [5.44, 6.15, 1.56], "O38": [9.92, 4.56, 5.12], "O39": [10.57, 9.06, 7.38], "O40": [4.81, 8.71, 12.05], "O41": [4.74, -0.13, -0.85], "O42": [8.76, 2.34, 4.22], "O43": [1.4, 4.73, 10.34], "O44": [5.26, 4.44, 10.68], "O45": [5.44, 7.28, 4.06], "O46": [7.19, 8.03, 7.38], "O47": [10.53, 6.99, 5.65], "O48": [8.61, 5.39, 2.57], "O49": [8.7, 2.24, 1.59], "O50": [7.46, 10.57, 0.38], "O51": [10.63, 3.26, 0.09], "O52": [1.69, 3.47, 1.33], "O53": [5.51, 6.9, 9.08], "O54": [4.97, 2.94, 6.67], "O55": [10.93, 4.89, 8.23], "O56": [8.29, 5.77, 8.56], "O57": [1.56, 8.15, 4.63], "O58": [6.59, 11.63, 8.61], "O59": [1.82, 9.71, 7.11], "O60": [1.99, 11.42, 9.68], "O61": [3.05, 2.33, 10.8], "O62": [9.18, 7.98, 10.01], "O63": [1.12, 0.97, 0.16], "O64": [9.67, 8.7, 1.1], "O65": [7.14, 6.5, 11.04], "O66": [0.72, 9.73, 2.76], "O67": [3.63, 1.03, 1.75], "O68": [6.24, 3.42, 4.28], "O69": [1.26, 0.86, 3.19], "O70": [10.63, 0.6, 5.22], "O71": [8.32, 10.63, 6.8], "O72": [10.82, 6.96, 3.08], "O73": [11.19, 9.85, 10.6], "O74": [8.25, 7.74, 4.51], "O75": [9.77, 11.05, 2.4], "Ta76": [10.14, 10.75, 6.67], "Ta77": [4.39, 1.2, 6.33], "Ta78": [9.17, 4.08, 8.09], "Ta79": [6.02, 10.81, 4.24], "Ta80": [3.07, 0.58, 0.01], "Ta81": [1.41, 4.15, 3.03], "Ta82": [7.3, 2.46, 2.95], "Ta83": [11.18, 10.98, 3.55], "Ta84": [1.27, 3.03, 11.06], "Ta85": [6.26, 4.25, 5.96], "Ta86": [4.24, 5.78, 9.75], "Ta87": [8.92, 2.14, 11.29], "Ta88": [6.42, 4.98, 0.48], "Ta89": [9.8, 4.78, 1.17], "Ta90": [3.02, 1.44, 3.56], "Ta91": [6.43, 11.18, 10.41], "Ta92": [1.08, 5.91, 8.8], "Ta93": [5.16, 7.96, 2.25], "Ta94": [10.33, 2.7, 5.2], "Ta95": [8.29, 9.75, 1.81], "Ta96": [1.19, 7.81, 2.8], "Ta97": [0.49, 8.29, 6.22], "Ta98": [10.72, 8.1, 11.14], "Ta99": [2.96, 10.22, 8.42], "Ta100": [7.51, 7.32, 9.38], "Ta101": [2.94, 8.55, 11.71], "Ta102": [0.22, 0.26, 10.04], "Ta103": [6.63, 7.31, 5.51], "Ta104": [9.4, 6.22, 4.26], "Hf105": [6.54, 9.98, 7.49]}}, "gap_in_hse06_ev": 5.05, "gap_in_r2scan_ev": 3.94, "levels": [{"charges": "0/−1", "above_valence_edge_in_hse06_ev": 0.71, "below_conduction_edge_in_hse06_ev": 4.34, "above_valence_edge_in_r2scan_ev": 0.03, "notes_on_hse06": ["Here the spin changes on the atoms beside the Hf, and hardly on the Hf itself."]}, {"charges": "−1/−2", "above_valence_edge_in_hse06_ev": 4.93, "below_conduction_edge_in_hse06_ev": 0.12, "above_valence_edge_in_r2scan_ev": 4.0, "notes_on_hse06": ["Here a carrier lies mainly on the film's atoms beyond the defect's first neighbours at charge −2, in a trap that the film has anyway or that the defect made."]}], "vertical_levels": [{"from_charge": "0", "to_charge": "−1", "above_valence_edge_in_hse06_ev": 2.38, "below_conduction_edge_in_hse06_ev": 2.67}], "states_in_hse06": [{"charge": "0", "unpaired_electrons": 1, "carriers": "on or beside the defect", "lowest_of_the_charges_tried_at_fermi_levels": "below 0.71 eV", "formation_energy_in_r2scan_ev": 0.9, "bonds_of_the_added_Hf": "O at 2.01, O at 2.06, O at 2.13, O at 2.14, O at 2.15, O at 2.19, O at 2.26 Å", "atoms_with_most_spin": [{"atom": "O11", "spin": 0.78, "from_the_added_atom_angstrom": 2.2, "bonds": "Ta at 1.98, Hf at 2.15 Å"}, {"atom": "O4", "spin": 0.19, "from_the_added_atom_angstrom": 3.5, "bonds": "Ta at 1.85, Ta at 1.99 Å"}], "other_minima": [{"uncorrected_energy_over_this_in_hse06_ev": -0.39, "unpaired_electrons": 1, "carriers": "some trapped elsewhere in the film"}], "unpaired_electrons_tried_in_either_method": [1], "starts": {"HSE06": 4, "r²SCAN": 8}, "largest_force_ev_per_angstrom": 0.016, "relaxed_positions_of_atoms_that_moved_over_0.15_angstrom": {"O4": [3.89, 0.24, 7.8], "O71": [8.46, 10.77, 6.76], "Ta99": [2.81, 10.22, 8.48], "Hf105": [6.72, 10.05, 7.46]}}, {"charge": "−1", "unpaired_electrons": 0, "lowest_of_the_charges_tried_at_fermi_levels": "above 0.71 eV and below 4.93 eV", "formation_energy_in_r2scan_ev": 0.93, "correction_included_in_hse06_ev": -0.01, "bonds_of_the_added_Hf": "O at 2.01, O at 2.07, O at 2.09, O at 2.13, O at 2.15, O at 2.21, O at 2.27 Å", "unpaired_electrons_tried_in_either_method": [0], "starts": {"HSE06": 1, "r²SCAN": 7}, "largest_force_ev_per_angstrom": 0.022}, {"charge": "−2", "unpaired_electrons": 1, "carriers": "some trapped elsewhere in the film", "lowest_of_the_charges_tried_at_fermi_levels": "above 4.93 eV", "formation_energy_in_r2scan_ev": 4.93, "correction_included_in_hse06_ev": 0.05, "bonds_of_the_added_Hf": "O at 2.02, O at 2.08, O at 2.10, O at 2.13, O at 2.15, O at 2.20, O at 2.27 Å", "atoms_with_most_spin": [{"atom": "Ta100", "spin": 0.39, "from_the_added_atom_angstrom": 3.4, "bonds": "O at 1.91, O at 1.95, O at 1.99, O at 2.08, O at 2.11, O at 2.13 Å"}, {"atom": "Ta98", "spin": 0.13, "from_the_added_atom_angstrom": 5.8, "bonds": "O at 1.86, O at 1.91, O at 1.96, O at 1.98, O at 2.06, O at 2.19 Å"}, {"atom": "Ta78", "spin": 0.13, "from_the_added_atom_angstrom": 6.2, "bonds": "O at 1.81, O at 1.88, O at 1.94, O at 1.96, O at 2.04 Å"}], "unpaired_electrons_tried_in_either_method": [1], "starts": {"HSE06": 2, "r²SCAN": 8}, "largest_force_ev_per_angstrom": 0.026, "relaxed_positions_of_atoms_that_moved_over_0.15_angstrom": {"O53": [5.48, 6.75, 9.03]}}]}